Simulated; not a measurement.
{"formula": "Rb2HPO4·2H2O", "space_group": "P2_1/c", "property": "infrared spectrum", "method": {"name": "r²SCAN, from the harmonic vibrations at Γ and the Born charges", "program": "dft", "known_error": "In our tests of r²SCAN on 200 measured infrared and Raman lines of 41 crystals, half of the frequencies were within 1.6% and nine in ten within 7%, soft ones worst, but no intensity was compared with a measurement."}, "notes": ["By symmetry, the optical modes are 42Ag + 42Bg, seen in Raman spectra alone; and 41Au + 40Bu, seen in infrared spectra alone.", "Only a few kinds of bond are examined in naming a mode's motion, so it may also stretch others.", "The lines are at their harmonic, transverse frequencies. Stability away from Γ wasn't calculated. Intensities are areas, averaged over directions and for a mole of the formula as it's written. A relative one has the largest as 100, and is null where symmetry forbids the line. Brackets give the direction of the field that is absorbed. Only the main shares of the kinetic energy are given.", "The remaining notes are on the crystal's structure and ground state.", "The gap in r²SCAN is typically 20 to 30% too narrow, by our tests."], "caution": "Some of these results are doubtful; see the notes after them.", "structure": {"cell": {"a": 7.411, "b": 13.623, "c": 7.778, "beta": 118.32}, "sites": [["Rb", "4e", 0.24, 0.0811, 0.2589], ["Rb", "4e", 0.247, 0.7346, 0.757], ["H", "4e", 0.1849, 0.5255, 0.3874], ["H", "4e", 0.1556, 0.5843, 0.9589], ["H", "4e", 0.2604, 0.2348, 0.9908], ["H", "4e", 0.3302, 0.5267, 0.1303], ["H", "4e", 0.3625, 0.582, 0.5646], ["P", "4e", 0.2358, 0.1456, 0.7394], ["O", "4e", 0.0774, 0.0792, 0.754], ["O", "4e", 0.1307, 0.2211, 0.5756], ["O", "4e", 0.2156, 0.5847, 0.4696], ["O", "4e", 0.301, 0.5892, 0.058], ["O", "4e", 0.3539, 0.2049, 0.9415], ["O", "4e", 0.405, 0.0898, 0.722]], "relaxed_in": "r²SCAN", "starting_structure": "a measured one from the Crystallography Open Database"}, "values": {"infrared_active_lines": 81, "strongest_line_cm-1": 2590, "its_intensity_km_per_mol": 2787, "total_intensity_km_per_mol": 14649, "highest_polar_longitudinal_frequency_cm-1": 3409, "lines": [{"frequency_cm-1": 21, "symmetry": "Ag", "relative_intensity": null, "raman_active": true, "kinetic_energy": "Rb 53%, O 34%"}, {"frequency_cm-1": 34, "symmetry": "Ag", "relative_intensity": null, "raman_active": true, "kinetic_energy": "Rb 75%, O 24%"}, {"frequency_cm-1": 35, "symmetry": "Au (∥ b)", "relative_intensity": 0, "raman_active": false, "kinetic_energy": "Rb 73%, O 24%"}, {"frequency_cm-1": 38, "symmetry": "Bg", "relative_intensity": null, "raman_active": true, "kinetic_energy": "Rb 77%, O 20%"}, {"frequency_cm-1": 49, "symmetry": "Au (∥ b)", "relative_intensity": 0, "raman_active": false, "kinetic_energy": "Rb 79%, O 17%"}, {"frequency_cm-1": 51, "symmetry": "Ag", "relative_intensity": null, "raman_active": true, "kinetic_energy": "Rb 80%, O 15%"}, {"frequency_cm-1": 51, "symmetry": "Bu (⊥ b)", "relative_intensity": 0, "raman_active": false, "kinetic_energy": "Rb 54%, O 38%"}, {"frequency_cm-1": 54, "symmetry": "Ag", "relative_intensity": null, "raman_active": true, "kinetic_energy": "O 48%, Rb 33%, P 18%", "motion": "shifts HPO₄ groups"}, {"frequency_cm-1": 54, "symmetry": "Bg", "relative_intensity": null, "raman_active": true, "kinetic_energy": "Rb 71%, O 21%"}, {"frequency_cm-1": 58, "symmetry": "Bu (⊥ b)", "relative_intensity": 0, "raman_active": false, "kinetic_energy": "Rb 79%, O 16%"}, {"frequency_cm-1": 61, "symmetry": "Bg", "relative_intensity": null, "raman_active": true, "kinetic_energy": "Rb 86%"}, {"frequency_cm-1": 65, "symmetry": "Bg", "relative_intensity": null, "raman_active": true, "kinetic_energy": "Rb 80%, O 18%"}, {"frequency_cm-1": 66, "symmetry": "Au (∥ b)", "relative_intensity": 0, "raman_active": false, "kinetic_energy": "Rb 83%"}, {"frequency_cm-1": 68, "symmetry": "Ag", "relative_intensity": null, "raman_active": true, "kinetic_energy": "Rb 85%"}, {"frequency_cm-1": 69, "symmetry": "Bu (⊥ b)", "relative_intensity": 0, "raman_active": false, "kinetic_energy": "Rb 86%"}, {"frequency_cm-1": 71, "symmetry": "Bu (⊥ b)", "relative_intensity": 0, "raman_active": false, "kinetic_energy": "Rb 77%, O 19%"}, {"frequency_cm-1": 73, "symmetry": "Au (∥ b)", "relative_intensity": 0, "raman_active": false, "kinetic_energy": "Rb 58%, O 37%"}, {"frequency_cm-1": 73, "symmetry": "Ag", "relative_intensity": null, "raman_active": true, "kinetic_energy": "Rb 91%"}, {"frequency_cm-1": 74, "symmetry": "Bg", "relative_intensity": null, "raman_active": true, "kinetic_energy": "Rb 61%, O 36%"}, {"frequency_cm-1": 75, "symmetry": "Ag", "relative_intensity": null, "raman_active": true, "kinetic_energy": "Rb 82%"}, {"frequency_cm-1": 79, "symmetry": "Bu (⊥ b)", "relative_intensity": 0, "raman_active": false, "kinetic_energy": "Rb 74%, O 23%"}, {"frequency_cm-1": 80, "symmetry": "Bg", "relative_intensity": null, "raman_active": true, "kinetic_energy": "Rb 83%, O 15%"}, {"frequency_cm-1": 81, "symmetry": "Au (∥ b)", "relative_intensity": 0, "raman_active": false, "kinetic_energy": "Rb 88%"}, {"frequency_cm-1": 90, "symmetry": "Au (∥ b)", "relative_intensity": 0, "raman_active": false, "kinetic_energy": "O 57%, Rb 34%"}, {"frequency_cm-1": 91, "symmetry": "Bu (⊥ b)", "relative_intensity": 0, "raman_active": false, "kinetic_energy": "O 61%, Rb 37%", "motion": "turns HPO₄ groups"}, {"frequency_cm-1": 92, "symmetry": "Ag", "relative_intensity": null, "raman_active": true, "kinetic_energy": "O 72%, Rb 22%", "motion": "turns HPO₄ groups"}, {"frequency_cm-1": 96, "symmetry": "Bg", "relative_intensity": null, "raman_active": true, "kinetic_energy": "O 55%, Rb 34%"}, {"frequency_cm-1": 101, "symmetry": "Au (∥ b)", "relative_intensity": 2, "raman_active": false, "kinetic_energy": "Rb 44%, O 41%"}, {"frequency_cm-1": 102, "symmetry": "Ag", "relative_intensity": null, "raman_active": true, "kinetic_energy": "O 69%, P 17%", "motion": "shifts HPO₄ groups"}, {"frequency_cm-1": 105, "symmetry": "Bg", "relative_intensity": null, "raman_active": true, "kinetic_energy": "O 62%, Rb 29%"}, {"frequency_cm-1": 108, "symmetry": "Bu (⊥ b)", "relative_intensity": 2, "raman_active": false, "kinetic_energy": "O 60%, Rb 31%"}, {"frequency_cm-1": 109, "symmetry": "Bg", "relative_intensity": null, "raman_active": true, "kinetic_energy": "O 75%, Rb 19%"}, {"frequency_cm-1": 111, "symmetry": "Au (∥ b)", "relative_intensity": 0, "raman_active": false, "kinetic_energy": "O 52%, Rb 42%"}, {"frequency_cm-1": 111, "symmetry": "Bu (⊥ b)", "relative_intensity": 0, "raman_active": false, "kinetic_energy": "O 73%, P 22%", "motion": "shifts HPO₄ groups"}, {"frequency_cm-1": 117, "symmetry": "Bg", "relative_intensity": null, "raman_active": true, "kinetic_energy": "O 76%"}, {"frequency_cm-1": 120, "symmetry": "Au (∥ b)", "relative_intensity": 0, "raman_active": false, "kinetic_energy": "O 74%, Rb 17%"}, {"frequency_cm-1": 121, "symmetry": "Ag", "relative_intensity": null, "raman_active": true, "kinetic_energy": "O 86%", "motion": "shifts H₂O groups"}, {"frequency_cm-1": 125, "symmetry": "Bg", "relative_intensity": null, "raman_active": true, "kinetic_energy": "O 70%, Rb 24%"}, {"frequency_cm-1": 127, "symmetry": "Au (∥ b)", "relative_intensity": 0, "raman_active": false, "kinetic_energy": "O 84%"}, {"frequency_cm-1": 129, "symmetry": "Ag", "relative_intensity": null, "raman_active": true, "kinetic_energy": "O 56%, Rb 29%"}, {"frequency_cm-1": 129, "symmetry": "Au (∥ b)", "relative_intensity": 0, "raman_active": false, "kinetic_energy": "O 87%", "motion": "shifts H₂O groups"}, {"frequency_cm-1": 130, "symmetry": "Bu (⊥ b)", "relative_intensity": 2, "raman_active": false, "kinetic_energy": "O 85%", "motion": "shifts H₂O groups"}, {"frequency_cm-1": 132, "symmetry": "Bg", "relative_intensity": null, "raman_active": true, "kinetic_energy": "O 70%"}, {"frequency_cm-1": 138, "symmetry": "Ag", "relative_intensity": null, "raman_active": true, "kinetic_energy": "O 79%, Rb 17%"}, {"frequency_cm-1": 141, "symmetry": "Bu (⊥ b)", "relative_intensity": 0, "raman_active": false, "kinetic_energy": "O 71%, Rb 20%"}, {"frequency_cm-1": 148, "symmetry": "Bu (⊥ b)", "relative_intensity": 0, "raman_active": false, "kinetic_energy": "O 85%", "motion": "shifts H₂O groups"}, {"frequency_cm-1": 148, "symmetry": "Ag", "relative_intensity": null, "raman_active": true, "kinetic_energy": "O 86%", "motion": "shifts H₂O groups"}, {"frequency_cm-1": 150, "symmetry": "Au (∥ b)", "relative_intensity": 0, "raman_active": false, "kinetic_energy": "O 95%", "motion": "shifts H₂O groups"}, {"frequency_cm-1": 152, "symmetry": "Bg", "relative_intensity": null, "raman_active": true, "kinetic_energy": "O 93%", "motion": "shifts H₂O groups"}, {"frequency_cm-1": 168, "symmetry": "Ag", "relative_intensity": null, "raman_active": true, "kinetic_energy": "O 90%", "motion": "shifts H₂O groups"}, {"frequency_cm-1": 177, "symmetry": "Bu (⊥ b)", "relative_intensity": 0, "raman_active": false, "kinetic_energy": "O 91%", "motion": "shifts H₂O groups"}, {"frequency_cm-1": 193, "symmetry": "Bg", "relative_intensity": null, "raman_active": true, "kinetic_energy": "O 80%", "motion": "shifts H₂O groups"}, {"frequency_cm-1": 202, "symmetry": "Au (∥ b)", "relative_intensity": 0, "raman_active": false, "kinetic_energy": "O 81%", "motion": "shifts H₂O groups"}, {"frequency_cm-1": 209, "symmetry": "Bg", "relative_intensity": null, "raman_active": true, "kinetic_energy": "O 89%", "motion": "shifts H₂O groups"}, {"frequency_cm-1": 222, "symmetry": "Au (∥ b)", "relative_intensity": 0, "raman_active": false, "kinetic_energy": "O 90%", "motion": "shifts H₂O groups"}, {"frequency_cm-1": 225, "symmetry": "Ag", "relative_intensity": null, "raman_active": true, "kinetic_energy": "O 89%", "motion": "shifts H₂O groups"}, {"frequency_cm-1": 227, "symmetry": "Bu (⊥ b)", "relative_intensity": 0, "raman_active": false, "kinetic_energy": "O 88%", "motion": "shifts H₂O groups"}, {"frequency_cm-1": 234, "symmetry": "Au (∥ b)", "relative_intensity": 0, "raman_active": false, "kinetic_energy": "O 82%", "motion": "shifts H₂O groups"}, {"frequency_cm-1": 237, "symmetry": "Ag", "relative_intensity": null, "raman_active": true, "kinetic_energy": "O 90%", "motion": "shifts H₂O groups"}, {"frequency_cm-1": 242, "symmetry": "Bu (⊥ b)", "relative_intensity": 2, "raman_active": false, "kinetic_energy": "O 86%", "motion": "shifts H₂O groups"}, {"frequency_cm-1": 244, "symmetry": "Bg", "relative_intensity": null, "raman_active": true, "kinetic_energy": "O 81%", "motion": "shifts H₂O groups"}, {"frequency_cm-1": 246, "symmetry": "Bu (⊥ b)", "relative_intensity": 0, "raman_active": false, "kinetic_energy": "O 88%", "motion": "shifts H₂O groups"}, {"frequency_cm-1": 252, "symmetry": "Au (∥ b)", "relative_intensity": 1, "raman_active": false, "kinetic_energy": "O 85%", "motion": "shifts H₂O groups"}, {"frequency_cm-1": 254, "symmetry": "Bg", "relative_intensity": null, "raman_active": true, "kinetic_energy": "O 81%", "motion": "shifts H₂O groups"}, {"frequency_cm-1": 259, "symmetry": "Ag", "relative_intensity": null, "raman_active": true, "kinetic_energy": "O 84%", "motion": "shifts H₂O groups"}, {"frequency_cm-1": 265, "symmetry": "Ag", "relative_intensity": null, "raman_active": true, "kinetic_energy": "O 88%"}, {"frequency_cm-1": 281, "symmetry": "Au (∥ b)", "relative_intensity": 0, "raman_active": false, "kinetic_energy": "O 83%"}, {"frequency_cm-1": 281, "symmetry": "Bu (⊥ b)", "relative_intensity": 2, "raman_active": false, "kinetic_energy": "O 88%"}, {"frequency_cm-1": 300, "symmetry": "Bg", "relative_intensity": null, "raman_active": true, "kinetic_energy": "O 86%"}, {"frequency_cm-1": 366, "symmetry": "Au (∥ b)", "relative_intensity": 0, "raman_active": false, "kinetic_energy": "O 97%", "motion": "bends HPO₄ groups"}, {"frequency_cm-1": 366, "symmetry": "Bg", "relative_intensity": null, "raman_active": true, "kinetic_energy": "O 97%", "motion": "bends HPO₄ groups"}, {"frequency_cm-1": 376, "symmetry": "Ag", "relative_intensity": null, "raman_active": true, "kinetic_energy": "O 98%", "motion": "bends HPO₄ groups"}, {"frequency_cm-1": 381, "symmetry": "Bu (⊥ b)", "relative_intensity": 0, "raman_active": false, "kinetic_energy": "O 97%", "motion": "bends HPO₄ groups"}, {"frequency_cm-1": 410, "symmetry": "Bg", "relative_intensity": null, "raman_active": true, "kinetic_energy": "O 96%", "motion": "bends HPO₄ groups"}, {"frequency_cm-1": 424, "symmetry": "Au (∥ b)", "relative_intensity": 0, "raman_active": false, "kinetic_energy": "O 95%", "motion": "bends HPO₄ groups"}, {"frequency_cm-1": 439, "symmetry": "Ag", "relative_intensity": null, "raman_active": true, "kinetic_energy": "O 92%", "motion": "bends HPO₄ groups"}, {"frequency_cm-1": 446, "symmetry": "Bu (⊥ b)", "relative_intensity": 4, "raman_active": false, "kinetic_energy": "O 90%", "motion": "bends HPO₄ groups"}, {"frequency_cm-1": 516, "symmetry": "Bu (⊥ b)", "relative_intensity": 3, "raman_active": false, "kinetic_energy": "O 72%, P 23%", "motion": "bends HPO₄ groups"}, {"frequency_cm-1": 520, "symmetry": "Ag", "relative_intensity": null, "raman_active": true, "kinetic_energy": "O 73%, P 23%", "motion": "bends HPO₄ groups"}, {"frequency_cm-1": 521, "symmetry": "Au (∥ b)", "relative_intensity": 4, "raman_active": false, "kinetic_energy": "O 74%, P 23%", "motion": "bends HPO₄ groups"}, {"frequency_cm-1": 531, "symmetry": "Bg", "relative_intensity": null, "raman_active": true, "kinetic_energy": "O 78%, P 20%", "motion": "bends HPO₄ groups"}, {"frequency_cm-1": 534, "symmetry": "Bu (⊥ b)", "relative_intensity": 1, "raman_active": false, "kinetic_energy": "O 77%, P 20%", "motion": "bends HPO₄ groups"}, {"frequency_cm-1": 535, "symmetry": "Ag", "relative_intensity": null, "raman_active": true, "kinetic_energy": "O 77%, P 22%", "motion": "bends HPO₄ groups"}, {"frequency_cm-1": 540, "symmetry": "Au (∥ b)", "relative_intensity": 0, "raman_active": false, "kinetic_energy": "O 75%, P 22%", "motion": "bends HPO₄ groups"}, {"frequency_cm-1": 542, "symmetry": "Bu (⊥ b)", "relative_intensity": 3, "raman_active": false, "kinetic_energy": "O 78%, P 19%", "motion": "bends HPO₄ groups"}, {"frequency_cm-1": 545, "symmetry": "Ag", "relative_intensity": null, "raman_active": true, "kinetic_energy": "O 78%, P 19%", "motion": "bends HPO₄ groups"}, {"frequency_cm-1": 545, "symmetry": "Bg", "relative_intensity": null, "raman_active": true, "kinetic_energy": "O 76%, P 22%", "motion": "bends HPO₄ groups"}, {"frequency_cm-1": 577, "symmetry": "Au (∥ b)", "relative_intensity": 0, "raman_active": false, "kinetic_energy": "O 79%, P 17%", "motion": "bends HPO₄ groups"}, {"frequency_cm-1": 582, "symmetry": "Bg", "relative_intensity": null, "raman_active": true, "kinetic_energy": "O 78%, P 18%", "motion": "bends HPO₄ groups"}, {"frequency_cm-1": 727, "symmetry": "Au (∥ b)", "relative_intensity": 0, "raman_active": false, "kinetic_energy": "H 95%", "motion": "turns H₂O groups"}, {"frequency_cm-1": 727, "symmetry": "Bu (⊥ b)", "relative_intensity": 3, "raman_active": false, "kinetic_energy": "H 95%", "motion": "turns H₂O groups"}, {"frequency_cm-1": 736, "symmetry": "Ag", "relative_intensity": null, "raman_active": true, "kinetic_energy": "H 95%", "motion": "turns H₂O groups"}, {"frequency_cm-1": 736, "symmetry": "Bg", "relative_intensity": null, "raman_active": true, "kinetic_energy": "H 95%", "motion": "turns H₂O groups"}, {"frequency_cm-1": 742, "symmetry": "Ag", "relative_intensity": null, "raman_active": true, "kinetic_energy": "H 94%", "motion": "turns H₂O groups"}, {"frequency_cm-1": 742, "symmetry": "Bg", "relative_intensity": null, "raman_active": true, "kinetic_energy": "H 94%", "motion": "turns H₂O groups"}, {"frequency_cm-1": 745, "symmetry": "Bu (⊥ b)", "relative_intensity": 13, "raman_active": false, "kinetic_energy": "H 94%", "motion": "turns H₂O groups"}, {"frequency_cm-1": 746, "symmetry": "Au (∥ b)", "relative_intensity": 0, "raman_active": false, "kinetic_energy": "H 94%", "motion": "turns H₂O groups"}, {"frequency_cm-1": 763, "symmetry": "Ag", "relative_intensity": null, "raman_active": true, "kinetic_energy": "H 96%", "motion": "turns H₂O groups"}, {"frequency_cm-1": 765, "symmetry": "Bg", "relative_intensity": null, "raman_active": true, "kinetic_energy": "H 95%", "motion": "turns H₂O groups"}, {"frequency_cm-1": 765, "symmetry": "Au (∥ b)", "relative_intensity": 5, "raman_active": false, "kinetic_energy": "H 94%", "motion": "turns H₂O groups"}, {"frequency_cm-1": 771, "symmetry": "Bu (⊥ b)", "relative_intensity": 0, "raman_active": false, "kinetic_energy": "H 94%", "motion": "turns H₂O groups"}, {"frequency_cm-1": 804, "symmetry": "Au (∥ b)", "relative_intensity": 2, "raman_active": false, "kinetic_energy": "H 95%", "motion": "turns H₂O groups"}, {"frequency_cm-1": 806, "symmetry": "Ag", "relative_intensity": null, "raman_active": true, "kinetic_energy": "H 90%", "motion": "turns H₂O groups"}, {"frequency_cm-1": 806, "symmetry": "Bu (⊥ b)", "relative_intensity": 0, "raman_active": false, "kinetic_energy": "H 96%", "motion": "turns H₂O groups"}, {"frequency_cm-1": 807, "symmetry": "Bg", "relative_intensity": null, "raman_active": true, "kinetic_energy": "H 90%", "motion": "turns H₂O groups"}, {"frequency_cm-1": 828, "symmetry": "Bg", "relative_intensity": null, "raman_active": true, "kinetic_energy": "H 93%", "motion": "turns H₂O groups"}, {"frequency_cm-1": 828, "symmetry": "Au (∥ b)", "relative_intensity": 1, "raman_active": false, "kinetic_energy": "H 88%", "motion": "turns H₂O groups"}, {"frequency_cm-1": 829, "symmetry": "Bu (⊥ b)", "relative_intensity": 2, "raman_active": false, "kinetic_energy": "H 85%", "motion": "turns H₂O groups"}, {"frequency_cm-1": 830, "symmetry": "Ag", "relative_intensity": null, "raman_active": true, "kinetic_energy": "H 94%", "motion": "turns H₂O groups"}, {"frequency_cm-1": 842, "symmetry": "Bg", "relative_intensity": null, "raman_active": true, "kinetic_energy": "H 85%", "motion": "turns H₂O groups"}, {"frequency_cm-1": 844, "symmetry": "Ag", "relative_intensity": null, "raman_active": true, "kinetic_energy": "H 88%", "motion": "turns H₂O groups"}, {"frequency_cm-1": 847, "symmetry": "Au (∥ b)", "relative_intensity": 5, "raman_active": false, "kinetic_energy": "H 85%", "motion": "turns H₂O groups"}, {"frequency_cm-1": 856, "symmetry": "Bu (⊥ b)", "relative_intensity": 0, "raman_active": false, "kinetic_energy": "H 93%", "motion": "turns H₂O groups"}, {"frequency_cm-1": 866, "symmetry": "Au (∥ b)", "relative_intensity": 1, "raman_active": false, "kinetic_energy": "O 65%, H 20%, P 15%", "motion": "stretches P–O"}, {"frequency_cm-1": 870, "symmetry": "Bg", "relative_intensity": null, "raman_active": true, "kinetic_energy": "O 65%, H 18%, P 16%", "motion": "stretches P–O"}, {"frequency_cm-1": 877, "symmetry": "Bu (⊥ b)", "relative_intensity": 9, "raman_active": false, "kinetic_energy": "O 65%, P 22%", "motion": "stretches P–O"}, {"frequency_cm-1": 877, "symmetry": "Ag", "relative_intensity": null, "raman_active": true, "kinetic_energy": "O 62%, P 23%, H 15%", "motion": "stretches P–O"}, {"frequency_cm-1": 958, "symmetry": "Bu (⊥ b)", "relative_intensity": 17, "raman_active": false, "kinetic_energy": "O 81%, P 17%", "motion": "stretches P–O symmetrically"}, {"frequency_cm-1": 958, "symmetry": "Ag", "relative_intensity": null, "raman_active": true, "kinetic_energy": "O 81%, P 16%", "motion": "stretches P–O symmetrically"}, {"frequency_cm-1": 991, "symmetry": "Au (∥ b)", "relative_intensity": 9, "raman_active": false, "kinetic_energy": "O 73%, P 22%", "motion": "stretches P–O symmetrically"}, {"frequency_cm-1": 999, "symmetry": "Bg", "relative_intensity": null, "raman_active": true, "kinetic_energy": "O 69%, P 22%", "motion": "stretches P–O symmetrically"}, {"frequency_cm-1": 1037, "symmetry": "Ag", "relative_intensity": null, "raman_active": true, "kinetic_energy": "H 97%", "motion": "bends HPO₄ groups"}, {"frequency_cm-1": 1037, "symmetry": "Bu (⊥ b)", "relative_intensity": 1, "raman_active": false, "kinetic_energy": "H 97%", "motion": "bends HPO₄ groups"}, {"frequency_cm-1": 1037, "symmetry": "Bg", "relative_intensity": null, "raman_active": true, "kinetic_energy": "H 77%", "motion": "bends HPO₄ groups"}, {"frequency_cm-1": 1038, "symmetry": "Au (∥ b)", "relative_intensity": 0, "raman_active": false, "kinetic_energy": "H 87%", "motion": "bends HPO₄ groups"}, {"frequency_cm-1": 1071, "symmetry": "Au (∥ b)", "relative_intensity": 23, "raman_active": false, "kinetic_energy": "O 50%, P 39%", "motion": "stretches P–O antisymmetrically"}, {"frequency_cm-1": 1075, "symmetry": "Ag", "relative_intensity": null, "raman_active": true, "kinetic_energy": "O 55%, P 42%", "motion": "stretches P–O antisymmetrically"}, {"frequency_cm-1": 1084, "symmetry": "Ag", "relative_intensity": null, "raman_active": true, "kinetic_energy": "O 54%, P 41%", "motion": "stretches P–O antisymmetrically"}, {"frequency_cm-1": 1088, "symmetry": "Bu (⊥ b)", "relative_intensity": 4, "raman_active": false, "kinetic_energy": "O 55%, P 42%", "motion": "stretches P–O antisymmetrically"}, {"frequency_cm-1": 1089, "symmetry": "Bg", "relative_intensity": null, "raman_active": true, "kinetic_energy": "O 53%, P 43%", "motion": "stretches P–O antisymmetrically"}, {"frequency_cm-1": 1093, "symmetry": "Bu (⊥ b)", "relative_intensity": 29, "raman_active": false, "kinetic_energy": "O 54%, P 41%", "motion": "stretches P–O antisymmetrically"}, {"frequency_cm-1": 1100, "symmetry": "Au (∥ b)", "relative_intensity": 0, "raman_active": false, "kinetic_energy": "O 53%, P 43%", "motion": "stretches P–O antisymmetrically"}, {"frequency_cm-1": 1111, "symmetry": "Bg", "relative_intensity": null, "raman_active": true, "kinetic_energy": "O 48%, P 37%, H 15%", "motion": "stretches P–O antisymmetrically"}, {"frequency_cm-1": 1332, "symmetry": "Au (∥ b)", "relative_intensity": 1, "raman_active": false, "kinetic_energy": "H 94%", "motion": "bends HPO₄ groups"}, {"frequency_cm-1": 1333, "symmetry": "Ag", "relative_intensity": null, "raman_active": true, "kinetic_energy": "H 92%", "motion": "bends HPO₄ groups"}, {"frequency_cm-1": 1333, "symmetry": "Bg", "relative_intensity": null, "raman_active": true, "kinetic_energy": "H 94%", "motion": "bends HPO₄ groups"}, {"frequency_cm-1": 1334, "symmetry": "Bu (⊥ b)", "relative_intensity": 4, "raman_active": false, "kinetic_energy": "H 92%", "motion": "bends HPO₄ groups"}, {"frequency_cm-1": 1676, "symmetry": "Au (∥ b)", "relative_intensity": 0, "raman_active": false, "kinetic_energy": "H 95%", "motion": "bends H₂O groups"}, {"frequency_cm-1": 1677, "symmetry": "Bu (⊥ b)", "relative_intensity": 0, "raman_active": false, "kinetic_energy": "H 95%", "motion": "bends H₂O groups"}, {"frequency_cm-1": 1683, "symmetry": "Ag", "relative_intensity": null, "raman_active": true, "kinetic_energy": "H 95%", "motion": "bends H₂O groups"}, {"frequency_cm-1": 1684, "symmetry": "Bg", "relative_intensity": null, "raman_active": true, "kinetic_energy": "H 95%", "motion": "bends H₂O groups"}, {"frequency_cm-1": 1710, "symmetry": "Au (∥ b)", "relative_intensity": 2, "raman_active": false, "kinetic_energy": "H 95%", "motion": "bends H₂O groups"}, {"frequency_cm-1": 1712, "symmetry": "Bu (⊥ b)", "relative_intensity": 0, "raman_active": false, "kinetic_energy": "H 95%", "motion": "bends H₂O groups"}, {"frequency_cm-1": 1719, "symmetry": "Bg", "relative_intensity": null, "raman_active": true, "kinetic_energy": "H 95%", "motion": "bends H₂O groups"}, {"frequency_cm-1": 1719, "symmetry": "Ag", "relative_intensity": null, "raman_active": true, "kinetic_energy": "H 95%", "motion": "bends H₂O groups"}, {"frequency_cm-1": 2590, "symmetry": "Bu (⊥ b)", "relative_intensity": 100, "raman_active": false, "kinetic_energy": "H 92%", "motion": "stretches O–H"}, {"frequency_cm-1": 2590, "symmetry": "Ag", "relative_intensity": null, "raman_active": true, "kinetic_energy": "H 92%", "motion": "stretches O–H"}, {"frequency_cm-1": 2667, "symmetry": "Au (∥ b)", "relative_intensity": 40, "raman_active": false, "kinetic_energy": "H 92%", "motion": "stretches O–H"}, {"frequency_cm-1": 2690, "symmetry": "Bg", "relative_intensity": null, "raman_active": true, "kinetic_energy": "H 93%", "motion": "stretches O–H"}, {"frequency_cm-1": 3272, "symmetry": "Au (∥ b)", "relative_intensity": 4, "raman_active": false, "kinetic_energy": "H 93%", "motion": "stretches O–H antisymmetrically"}, {"frequency_cm-1": 3272, "symmetry": "Ag", "relative_intensity": null, "raman_active": true, "kinetic_energy": "H 93%", "motion": "stretches O–H"}, {"frequency_cm-1": 3272, "symmetry": "Bg", "relative_intensity": null, "raman_active": true, "kinetic_energy": "H 93%", "motion": "stretches O–H"}, {"frequency_cm-1": 3273, "symmetry": "Bu (⊥ b)", "relative_intensity": 83, "raman_active": false, "kinetic_energy": "H 92%", "motion": "stretches O–H antisymmetrically"}, {"frequency_cm-1": 3290, "symmetry": "Ag", "relative_intensity": null, "raman_active": true, "kinetic_energy": "H 95%", "motion": "stretches O–H"}, {"frequency_cm-1": 3291, "symmetry": "Bg", "relative_intensity": null, "raman_active": true, "kinetic_energy": "H 95%", "motion": "stretches O–H"}, {"frequency_cm-1": 3298, "symmetry": "Au (∥ b)", "relative_intensity": 34, "raman_active": false, "kinetic_energy": "H 95%", "motion": "stretches O–H"}, {"frequency_cm-1": 3315, "symmetry": "Bu (⊥ b)", "relative_intensity": 2, "raman_active": false, "kinetic_energy": "H 96%", "motion": "stretches O–H symmetrically"}, {"frequency_cm-1": 3320, "symmetry": "Au (∥ b)", "relative_intensity": 0, "raman_active": false, "kinetic_energy": "H 96%", "motion": "stretches O–H symmetrically"}, {"frequency_cm-1": 3321, "symmetry": "Bu (⊥ b)", "relative_intensity": 48, "raman_active": false, "kinetic_energy": "H 95%", "motion": "stretches O–H symmetrically"}, {"frequency_cm-1": 3333, "symmetry": "Bg", "relative_intensity": null, "raman_active": true, "kinetic_energy": "H 94%", "motion": "stretches O–H"}, {"frequency_cm-1": 3333, "symmetry": "Ag", "relative_intensity": null, "raman_active": true, "kinetic_energy": "H 94%", "motion": "stretches O–H"}, {"frequency_cm-1": 3350, "symmetry": "Ag", "relative_intensity": null, "raman_active": true, "kinetic_energy": "H 94%", "motion": "stretches O–H"}, {"frequency_cm-1": 3350, "symmetry": "Bg", "relative_intensity": null, "raman_active": true, "kinetic_energy": "H 94%", "motion": "stretches O–H"}, {"frequency_cm-1": 3383, "symmetry": "Au (∥ b)", "relative_intensity": 38, "raman_active": false, "kinetic_energy": "H 92%", "motion": "stretches O–H antisymmetrically"}, {"frequency_cm-1": 3406, "symmetry": "Bu (⊥ b)", "relative_intensity": 2, "raman_active": false, "kinetic_energy": "H 92%", "motion": "stretches O–H antisymmetrically"}]}, "ground_state": {"method": "r²SCAN", "program": "dft", "energy_above_hull_meV_per_atom": 0, "magnetic_order": "none"}, "notes_on_the_results": {"notes": ["The second strongest line, at 3273 cm⁻¹, is 83% as strong as the strongest, so a small error could make them change places.", "The Born charges, as means over directions and each element's atoms, are 1.24 for Rb, 0.65 for H, 3.17 for P and −1.49 for O. A line's dipole needn't follow from the mean Born charges, since their principal values run from 0.21 to 1.98 for H and from −2.58 to −0.91 for O.", "The lowest vibration at Γ, at 21 cm⁻¹, is too near zero to tell whether the crystal would distort.", "A proton lies in a short hydrogen bond, which harmonic vibrations describe poorly."]}, "run_times": {"this_property": ["r²SCAN DFPT Γ-point phonons, permittivity and Born charges with their ground state (56 atoms, 18 k-points, further k-points of its own for the field's response): 5.3 min on 16 vCPUs (Intel Xeon)."]}}